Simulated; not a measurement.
{"material": "amorphous HfSiO₄", "defect": "Ti in place of Si", "method": "These results are calculated by density functional theory, in the hybrid HSE06 unless a key names another functional. The film is modelled by 6 periodic cells, with no surface, which were chosen from 8 for a low energy, a wide gap and few dangling bonds. First the learned potential PET-MAD-S 1.6 quenched them from the melt at about 70 K/ps, with springs to keep hot anions from pairing. r²SCAN then aged each by keeping whichever of over 100 local disturbances lowered it, and r²SCAN+rVV10 relaxed it to zero stress. Plain r²SCAN then relaxed its atoms once more. Each site is a random Si atom of a cell. The film only relaxes about the defect, and isn't melted or annealed with it, so an impurity that was there during growth may be bonded otherwise. Our plane-wave PAW DFT code relaxed each charge at fixed volume and spin, first in r²SCAN (500 eV) from distorted starts and from the neighbouring charges' structures, and then in HSE06 (450 eV) from the best of those, at Γ. Spin–orbit coupling and zero-point motion are left out. Charged cells have Kumagai and Oba's correction, and vertical levels that of Gake et al., both in our own code, with the film's dielectric constants from perturbation theory in r²SCAN, at Γ in one to three of its cells.", "known_error": "In our tests, mostly on vacancies, H and main-group guests in oxides and nitrides, a site's thermodynamic level in HSE06 moved by 0.05 eV in VASP at the same structures (root mean square), by 0.2 in a cell four times as large, and by 0.2 with 60% more starts, which moved a mean of six sites by 0.1. Most hardly moved, and a few by 1 eV or more. Those starts moved HSE06's vertical levels by 0.4 eV, and formation energies in both HSE06 and r²SCAN by 0.2, apart from two sites in Si₃N₄. Where we compared them, HSE06's gaps of such cells lay from about 1.5 eV under measured ones (SiO₂ and AlN) to about 1 over (Nb₂O₅), so whether a level near an edge is in a real film's gap isn't settled.", "check_against_measurements": "In HSE06, eleven vertical levels in amorphous oxides were 0.9 eV from measured absorption, photoemission and detrapping energies (root mean square), which misses our bar of 0.6, though an absorption also has the attraction that these leave out. The error in a change was 1.2 eV, against 2.1 for predicting none. HSE06's thermodynamic levels in two silicate glasses failed against redox potentials in melts: under 80% of pairs were in order, and changes were worse than predicting none. A melt compensates each charge and these cells don't, and the errors follow the defect's charge, by about 1 eV for each unit.", "definitions": "A level is the Fermi level at which two relaxed charges are equal in energy, whatever barrier lies between them. A vertical level keeps the atoms of its first charge, and has no attraction between electron and hole. Each method's edges are its own highest filled and lowest empty levels of the same cell with nothing added. They can be tail states, and they and the film's own traps can lie on the miscoordinated atoms that a fast quench leaves. U is the level at which a charge gains an electron less that at which it loses one. It is given only at sites where every carrier is on or beside the defect, and the spin on the Ti changes in both steps with no bond between anions made or broken, so its mean needn't be the difference of the mean levels. A carrier counts as spread if under about half of it lies in a sphere of 15 atoms' volume. So small a cell can't hold a shallow, hydrogen-like state. A state with no unpaired electron is spin-restricted. Each method has its own state of each charge, which is the lowest that it found, except that one with a spread carrier has to be 0.7 eV lower to count, and one with a carrier trapped elsewhere 0.5 eV. Charges that weren't tried can be lower, as the film itself can trap further carriers. A bond is any contact within 0.45 Å of the covalent radii's sum that no third atom bridges at over 80°. Formation energies have the Fermi level at the method's own valence edge, and exchange atoms with ω-Ti and Si. They leave out what the glass itself gained, where undoing the defect shows a gain. If the Ti held all the change, its formal valence would be the charge plus 4. An atom's spin or share is that in its Voronoi cell.", "charges_tried": ["+1", "0", "−1", "−2"], "site": "5 of 6", "place_angstrom": [2.92, 10.8, 1.99], "bonds_of_the_Si_that_was_there_in_r2scan": "O at 1.59, O at 1.62, O at 1.64, O at 1.69 Å", "the_host_cells_atoms_by_number_of_bonds_in_r2scan": {"Hf": {"5": 5, "6": 9, "7": 4}, "O": {"2": 40, "3": 29, "4": 3}, "Si": {"4": 18}}, "structure_before_relaxing_made_from_the_r2scan_host": {"lattice_angstrom": [[11.917, 0.089, -0.048], [0.1, 10.959, -0.023], [-0.044, -0.022, 11.707]], "positions_angstrom": {"Hf1": [8.77, 1.28, 11.3], "Hf2": [3.52, 7.93, 1.06], "Hf3": [5.63, 10.28, 0.23], "Hf4": [7.26, 10.35, 9.0], "Hf5": [11.68, 1.98, 4.82], "Hf6": [3.83, 9.63, 4.35], "Hf7": [6.43, 8.06, 6.2], "Hf8": [4.87, 8.41, 9.19], "Hf9": [7.52, 6.52, 8.94], "Hf10": [10.15, 3.34, 2.2], "Hf11": [7.11, 8.44, 2.9], "Hf12": [7.24, 3.29, 9.19], "Hf13": [11.33, 5.19, 5.19], "Hf14": [0.29, 3.2, 10.49], "Hf15": [1.76, 10.79, 9.39], "Hf16": [8.92, 8.49, 11.28], "Hf17": [0.06, 0.48, 0.44], "Hf18": [10.35, 4.05, 7.98], "O19": [3.36, 3.97, 8.41], "O20": [3.06, 6.53, 9.05], "O21": [10.43, 0.71, 10.25], "O22": [10.52, 1.32, 3.08], "O23": [12.01, 10.23, 8.63], "O24": [5.75, 6.94, 8.07], "O25": [9.33, 9.65, 9.22], "O26": [10.73, 4.71, 10.14], "O27": [1.11, 6.04, 4.98], "O28": [8.04, 8.33, 4.79], "O29": [8.25, 10.84, 2.82], "O30": [1.53, 7.56, 7.08], "O31": [10.36, 8.79, 5.96], "O32": [9.82, 6.41, 4.9], "O33": [5.85, 2.89, 10.71], "O34": [8.52, 4.91, 8.46], "O35": [10.9, 3.3, 6.06], "O36": [6.68, 6.6, 2.67], "O37": [0.69, 7.6, 9.62], "O38": [2.1, 0.93, 7.92], "O39": [6.04, 6.36, 5.38], "O40": [10.88, 8.17, 11.49], "O41": [10.05, 0.55, 7.5], "O42": [5.52, 9.01, 1.8], "O43": [1.62, 1.9, 5.44], "O44": [7.21, 8.32, 9.88], "O45": [6.12, 0.85, 1.35], "O46": [4.07, 4.96, 10.86], "O47": [11.17, 2.48, 0.46], "O48": [8.79, 6.39, 10.75], "O49": [5.72, 9.12, 4.58], "O50": [7.51, 0.25, 7.24], "O51": [1.34, 0.48, 1.91], "O52": [11.59, 3.72, 3.56], "O53": [8.39, 8.41, 1.4], "O54": [8.7, 1.75, 5.4], "O55": [8.72, 2.66, 7.79], "O56": [5.89, 9.38, 7.68], "O57": [8.45, 2.06, 1.49], "O58": [3.17, 10.62, 5.87], "O59": [5.26, 4.59, 3.55], "O60": [1.71, 7.49, 0.34], "O61": [3.64, 10.64, 0.53], "O62": [10.53, 9.63, 3.43], "O63": [11.61, 11.06, 5.31], "O64": [3.98, 2.03, 6.62], "O65": [7.8, 10.4, 11.31], "O66": [11.17, 5.58, 7.12], "O67": [5.84, 3.29, 7.88], "O68": [8.3, 7.44, 7.07], "O69": [1.64, 4.57, 10.28], "O70": [4.63, 8.21, 11.17], "O71": [11.74, 2.81, 8.69], "O72": [3.7, 0.37, 3.22], "O73": [0.91, 9.76, 11.18], "O74": [3.19, 7.84, 5.03], "O75": [5.96, 4.7, 0.99], "O76": [5.39, 10.35, 9.91], "O77": [4.39, 4.5, 6.05], "O78": [10.21, 10.81, 1.0], "O79": [7.63, 1.3, 9.68], "O80": [8.87, 3.71, 3.67], "O81": [2.84, 9.01, 8.9], "O82": [6.82, 2.05, 3.62], "O83": [2.78, 9.19, 2.49], "O84": [6.51, 5.19, 10.09], "O85": [8.66, 3.46, 10.85], "O86": [9.91, 4.9, 1.0], "O87": [6.94, 3.88, 5.46], "O88": [0.75, 8.63, 4.77], "O89": [1.23, 1.33, 10.74], "O90": [4.13, 6.35, 1.94], "Si91": [8.7, 1.27, 6.96], "Si92": [7.29, 1.24, 2.34], "Si93": [7.84, 2.89, 4.58], "Si94": [0.51, 8.15, 11.15], "Si95": [2.66, 1.13, 6.41], "Si96": [5.55, 4.38, 11.16], "Si97": [5.65, 4.84, 5.11], "Si98": [10.5, 10.73, 8.84], "Si99": [9.23, 7.66, 5.71], "Si100": [9.9, 10.86, 2.62], "Si101": [9.46, 4.92, 11.15], "Si102": [11.31, 9.56, 4.89], "Si103": [1.93, 7.63, 8.61], "Si104": [4.38, 3.44, 7.26], "Si105": [5.5, 5.56, 2.29], "Si106": [3.04, 4.97, 9.63], "Si107": [1.69, 7.47, 5.45], "Ti108": [2.92, 10.8, 1.99]}}, "gap_in_hse06_ev": 5.92, "gap_in_r2scan_ev": 4.71, "levels": [{"charges": "+1/0", "above_valence_edge_in_hse06_ev": 0.52, "below_conduction_edge_in_hse06_ev": 5.4, "above_valence_edge_in_r2scan_ev": -0.17, "notes_on_hse06": ["Here the spin changes on the atoms beside the Ti, and hardly on the Ti itself."]}, {"charges": "0/−1", "above_valence_edge_in_hse06_ev": 4.71, "below_conduction_edge_in_hse06_ev": 1.21, "above_valence_edge_in_r2scan_ev": 4.05}, {"charges": "−1/−2", "above_valence_edge_in_hse06_ev": 5.47, "below_conduction_edge_in_hse06_ev": 0.45, "above_valence_edge_in_r2scan_ev": 4.38}], "vertical_levels": [{"from_charge": "+1", "to_charge": "0", "above_valence_edge_in_hse06_ev": 2.29, "below_conduction_edge_in_hse06_ev": 3.63}, {"from_charge": "0", "to_charge": "−1", "above_valence_edge_in_hse06_ev": 6.16, "below_conduction_edge_in_hse06_ev": -0.24, "notes_on_hse06": ["Here it lies within the conduction band."]}, {"from_charge": "−1", "to_charge": "0", "above_valence_edge_in_hse06_ev": 3.17, "below_conduction_edge_in_hse06_ev": 2.75}, {"from_charge": "−2", "to_charge": "−1", "above_valence_edge_in_hse06_ev": 3.88, "below_conduction_edge_in_hse06_ev": 2.04}], "u_by_charge_in_hse06_ev": {"−1": 0.76}, "states_in_hse06": [{"charge": "+1", "unpaired_electrons": 1, "carriers": "on or beside the defect", "lowest_of_the_charges_tried_at_fermi_levels": "below 0.52 eV", "formation_energy_in_r2scan_ev": -0.36, "correction_included_in_hse06_ev": 0.24, "bonds_of_the_added_Ti": "O at 1.76, O at 1.79, O at 1.84, O at 1.88 Å", "atoms_with_most_spin": [{"atom": "O72", "spin": 0.78, "from_the_added_atom_angstrom": 1.9, "bonds": "Ti at 1.88, Hf at 2.20 Å"}, {"atom": "O58", "spin": 0.19, "from_the_added_atom_angstrom": 3.5, "bonds": "Si at 1.62, Hf at 1.95 Å"}], "other_minima": [{"uncorrected_energy_over_this_in_hse06_ev": -0.08, "unpaired_electrons": 1, "carriers": "some trapped elsewhere in the film"}], "unpaired_electrons_tried_in_either_method": [1], "starts": {"HSE06": 3, "r²SCAN": 10}, "largest_force_ev_per_angstrom": 0.039, "relaxed_positions_of_atoms_that_moved_over_0.15_angstrom": {"Hf1": [8.84, 1.41, 11.24], "Hf3": [6.0, 9.87, 0.28], "Hf6": [3.96, 9.44, 4.19], "O38": [2.12, 0.65, 7.66], "O42": [5.25, 9.0, 2.18], "O45": [6.1, 0.55, 1.44], "O47": [11.0, 2.41, 0.34], "O49": [5.82, 9.08, 4.7], "O51": [1.31, 0.77, 1.76], "O53": [7.7, 8.65, 1.09], "O58": [3.2, 10.8, 5.35], "O61": [3.8, 10.33, 0.39], "O65": [7.92, 10.51, 11.21], "O70": [4.83, 8.07, 11.28], "O72": [4.07, 0.47, 3.29], "O76": [5.49, 10.28, 10.04], "O83": [2.69, 9.32, 2.53], "Si95": [2.65, 1.16, 6.22], "Ti108": [3.03, 10.98, 1.84]}}, {"charge": "0", "unpaired_electrons": 0, "lowest_of_the_charges_tried_at_fermi_levels": "above 0.52 eV and below 4.71 eV", "formation_energy_in_r2scan_ev": -0.53, "bonds_of_the_added_Ti": "O at 1.72, O at 1.83, O at 1.83, O at 1.86 Å", "unpaired_electrons_tried_in_either_method": [0], "starts": {"HSE06": 2, "r²SCAN": 10}, "largest_force_ev_per_angstrom": 0.029, "relaxed_positions_of_atoms_that_moved_over_0.15_angstrom": {"O51": [1.15, 0.69, 2.02], "O61": [3.73, 10.59, 0.39], "O72": [3.82, 0.43, 3.37], "Ti108": [2.95, 10.98, 1.99]}}, {"charge": "−1", "unpaired_electrons": 1, "carriers": "on or beside the defect", "lowest_of_the_charges_tried_at_fermi_levels": "above 4.71 eV and below 5.47 eV", "formation_energy_in_r2scan_ev": 3.53, "correction_included_in_hse06_ev": 0.07, "bonds_of_the_added_Ti": "O at 1.77, O at 1.92, O at 2.01, O at 2.03 Å", "atoms_with_most_spin": [{"atom": "Ti108", "spin": 0.9}], "unpaired_electrons_tried_in_either_method": [1], "starts": {"HSE06": 1, "r²SCAN": 10}, "largest_force_ev_per_angstrom": 0.031, "relaxed_positions_of_atoms_that_moved_over_0.15_angstrom": {"Hf2": [3.54, 8.17, 1.1], "O30": [1.4, 7.61, 7.16], "O38": [2.14, 0.98, 8.06], "O51": [1.13, 0.79, 2.1], "O58": [3.07, 10.57, 6.02], "O60": [1.73, 7.61, 0.45], "O61": [3.68, 10.41, 0.4], "O72": [3.97, 0.46, 3.6], "O74": [3.19, 7.83, 5.25], "O83": [2.94, 9.25, 2.69], "O90": [4.14, 6.51, 1.92], "Ti108": [3.06, 11.2, 2.14]}}, {"charge": "−2", "unpaired_electrons": 0, "carriers": "on or beside the defect", "lowest_of_the_charges_tried_at_fermi_levels": "above 5.47 eV", "formation_energy_in_r2scan_ev": 7.9, "correction_included_in_hse06_ev": 0.42, "bonds_of_the_added_Ti": "O at 1.75, O at 1.92, O at 1.94, O at 2.06, O at 2.66 Å", "other_minima": [{"uncorrected_energy_over_this_in_hse06_ev": 0.19, "unpaired_electrons": 2}], "unpaired_electrons_tried_in_either_method": [0, 2], "starts": {"HSE06": 2, "r²SCAN": 16}, "largest_force_ev_per_angstrom": 0.015, "relaxed_positions_of_atoms_that_moved_over_0.15_angstrom": {"Hf3": [5.17, 10.25, 0.22], "Hf6": [3.85, 9.63, 4.16], "Hf15": [2.1, 10.92, 9.69], "O23": [12.21, 10.44, 8.92], "O25": [9.51, 9.65, 9.14], "O38": [2.37, 0.79, 8.01], "O41": [10.21, 0.6, 7.52], "O43": [1.55, 1.94, 5.63], "O45": [6.22, 0.7, 1.21], "O50": [7.67, 0.18, 7.25], "O51": [0.97, 0.51, 2.0], "O58": [3.2, 10.76, 5.6], "O61": [3.46, 11.18, -0.28], "O65": [8.04, 10.34, 11.16], "O72": [3.87, 0.21, 2.78], "O73": [1.08, 9.78, 11.39], "O76": [5.51, 10.27, 9.9], "O83": [2.67, 8.99, 2.58], "O89": [1.13, 1.46, 10.78], "Si98": [10.66, 10.79, 8.89], "Ti108": [2.76, 10.66, 1.59]}}]}